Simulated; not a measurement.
{"formula": "YBiCu2O2Se2", "space_group": "P4mm", "property": "dielectric response", "method": {"name": "r²SCAN perturbation theory, at 0 K", "program": "dft", "known_error": "In our tests of r²SCAN on salts of Pb or Bi, without spin–orbit coupling, the static permittivity was typically 17% from the measured one and up to 68% (12 crystals), and no electronic permittivity under 10 was compared with a measurement."}, "notes": ["r²SCAN can greatly overstate the polar distortion of a salt of Pb or Bi, and the frequencies and the static permittivity may then be well off.", "Our six compounds of Cu had electronic permittivities 15 to 38% too high.", "The indices and the reflectance, at normal incidence, hold well below the gap and above the vibrations, and the polarisability is by Clausius and Mossotti's relation. A single permittivity is a mean over directions, and the single index and the reflectance follow from the mean electronic permittivity. The principal indices are listed lowest first, and the birefringence is their spread.", "Tensors have x along a and y in the plane of a and b, and a Born tensor is that of the atom at its site's listed position, with a row for each direction of the field. An element's sites are numbered in the structure's order.", "The listed frequencies are harmonic, at Γ and transverse, with each degenerate set given once. Stability away from Γ wasn't calculated.", "The static permittivity is for a cell that keeps its shape, so it leaves out any part from a piezoelectric strain.", "The remaining notes are on the crystal's structure and ground state.", "r²SCAN binds monovalent Cu in oxides too weakly against divalent Cu and the metal, by about 0.1 eV for each Cu atom in our test against measurement. So it makes Cu₂O unstable against CuO and Cu, though the real one is stable.", "The ground state's two gaps alone don't show whether spin–orbit coupling has inverted the bands.", "r²SCAN puts Cu's and Ag's filled d levels too high, so such a compound's gap is typically 0.6 to 1.1 eV too narrow, and can close.", "With spin–orbit coupling a gap in r²SCAN is usually too narrow, unless the bands are inverted, so it needn't be nearer the real one than the gap without."], "caution": "Some of these results are doubtful; see the notes after them.", "values": {"static_permittivity": 39.9, "electronic_permittivity": 9.64, "ionic_permittivity": 30.3, "refractive_index": 3.1, "principal_refractive_indices": [2.958, 3.175, 3.175], "birefringence": 0.217, "reflectance_below_the_gap": 0.263, "electronic_polarisability_Å3_per_formula_unit": 23.8, "static_permittivity_tensor": [[48.8, 0, 0], [0, 48.8, 0], [0, 0, 22.2]], "electronic_permittivity_tensor": [[10.1, 0, 0], [0, 10.1, 0], [0, 0, 8.75]], "born_charges_e": [{"site": "Y", "mean": 4.7, "tensor": [[4.36, 0, 0], [0, 4.36, 0], [0, 0, 5.36]]}, {"site": "Bi", "mean": 5.68, "tensor": [[6.09, 0, 0], [0, 6.09, 0], [0, 0, 4.85]]}, {"site": "Cu", "mean": 1.0, "tensor": [[1.16, 0, 0], [0, 1.03, 0], [0, 0, 0.81]]}, {"site": "O", "mean": -3.56, "tensor": [[-2.74, 0, 0], [0, -4.25, 0], [0, 0, -3.68]]}, {"site": "Se1", "mean": -2.72, "tensor": [[-2.94, 0, 0], [0, -2.94, 0], [0, 0, -2.27]]}, {"site": "Se2", "mean": -2.55, "tensor": [[-2.72, 0, 0], [0, -2.72, 0], [0, 0, -2.19]]}], "infrared_active_frequencies_cm-1": [49, 69, 88, 90, 126, 151, 155, 175, 208, 312, 449, 478], "permittivity_that_each_adds": [10.9, 0.25, 1.6, 9.06, 1.06, 1.61, 0.24, 0.07, 0.07, 4.32, 1.11, 0.0], "other_optical_frequencies_cm-1": [99, 358], "highest_polar_longitudinal_frequency_cm-1": 533}, "structure": {"cell": {"a": 3.89, "c": 8.886}, "sites": [["Y", "1a", 0, 0, 0], ["Bi", "1b", 0.5, 0.5, 0.2677], ["Cu", "2c", 0.5, 0, 0.6434], ["O", "2c", 0.5, 0, 0.13], ["Se", "1a", 0, 0, 0.47], ["Se", "1b", 0.5, 0.5, 0.8236]], "relaxed_in": "r²SCAN", "starting_structure": "a calculated one from the Open Quantum Materials Database"}, "ground_state": {"method": "r²SCAN", "program": "dft", "energy_above_hull_meV_per_atom": 60, "magnetic_order": "none"}, "notes_on_the_results": {"notes": ["The k-mesh may be coarse for the vibrations. It wasn't refined further, since a small error in their forces would change the static permittivity by under 4%.", "The least direct gap is only 0.83 eV in r²SCAN, whose gaps are usually too narrow, and spin–orbit coupling is left out, so the electronic permittivity and the figures that follow from it may be far off.", "Of the 30.3 that the ions add to the mean permittivity, 10.9 comes from the vibration at 49 cm⁻¹ (kinetic energy 44% Bi, 35% Cu and 17% Se), 9.06 from that at 90 cm⁻¹ (37% Cu, 33% Se, 15% Y and 12% Bi) and 4.32 from that at 312 cm⁻¹ (88% O). The polar vibrations' mean frequency, weighted by what each adds and taken over inverse squares, is 70 cm⁻¹.", "The lowest optical vibration's kinetic energy is 44% Bi, 35% Cu and 17% Se, and the highest one's 99% O.", "Spin–orbit coupling may invert the bands, and these values, which leave it out, could then be far off."]}, "run_times": {"this_property": ["r²SCAN DFPT Γ-point phonons, permittivity and Born charges with their ground state (8 atoms, 192 k-points, 605-point k-mesh for the density and further k-points of its own for the field's response): 79 s on 16 vCPUs (Intel Xeon)."]}}